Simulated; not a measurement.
{"material": "GaN with Mg on 6.25% of the cation sites and W on 2.08% of the cation sites, stress-free", "wanted": "its permittivity, stiffness and piezoelectric constants", "series": ["GaN with 3n Mg on cation sites and n W on cation sites, in a cell of 48 formula units, stress-free: the number n changes"], "method": "Plane-wave PAW DFT in our DFT code, at 0 K, in a neutral periodic cell of 48 formula units, Ga44Mg3WN48, with a smooth cutoff centred at 570 eV (510 in HSE06). Structures were searched with the learned potential PET-MAD, and relaxed on the forces of r²SCAN+rVV10. The cations are in one fixed quasi-random arrangement. The cell's a and c are relaxed, and it keeps its hexagonal shape. Values in r²SCAN, PBEsol, LDA and HSE06 are each relaxed again in that functional, on its own lattice. Gaps are between the last filled and the first empty level on four k-points that include Γ, after a search for lower electronic states. Optical permittivities and Born charges are by perturbation theory, on k-points that our DFT code refines. The ions' harmonic response, the stiffness and the Berry phases are by finite differences on a shifted 2×2×2 k-mesh, and in HSE06 on those four points.", "definitions": "Permittivities are relative and at fixed strain, stiffnesses are at fixed field, and piezoelectric constants are the proper ones. All are those of one domain, with no part from moving walls, hopping defects or a change of phase. Axis 3 is c, from a cation to the anion that it bonds along c, and the tensors are averaged about it. d33f = e33/C33 and e31f = e31 − e33·C13/C33 are a clamped film's, kt² = e33²/(e33² + ε₀·ε33·C33), and the sound speed is the longitudinal one at open circuit. The effective polar frequency is that at which one vibration with all the Born charges' strength would give the ions' part of the permittivity. The shifts are means along axis 3, for a field or a strain along it, and linearity is tested only there. Coordinations are Hoppe's effective ones.", "known_errors": ["Mean errors of r²SCAN+rVV10 against measurements at room temperature, with marks that were set beforehand: undoped wurtzites' stiffness, 5% on 15 values (mark 10%); undoped wurtzites' piezoelectric constants, 17% on 6 values (mark 20%); undoped wurtzites' static permittivity, 8% on 5 values (mark 15%); d33 in wurtzite alloys other than AlScN, 57% on 4 values (mark 30%), which misses; their gain in d33, 37% on 6 changes with doping (mark 50%); wurtzites' optical permittivity, 12% on 11 values (mark 10%) and 37% on 5 changes with doping (mark 50%), which misses.", "For GaN alone, the sizes were off by these amounts: static permittivity +0 to +1% (2 values); stiffness −2 to +5% (5 values); optical permittivity +1% (1 value).", "Most alloys' measured values are films' or resonators', and laboratories differ by up to about half, so that error may not all be the method's. Strained films, GaN's piezoelectric constants and hosts other than AlN, GaN and ZnO weren't checked against measurements.", "Against denser k-meshes, in three alloys, the semilocal permittivities, stiffnesses and e33 moved by 0.2% at most, and the shears' e by under 2%.", "In 8 polar cells VASP, along our DFT code's patterns of shifts, differed on average by 12.6% in the ions' part of ε33, 1.2% in e33 and 0.3% in C33.", "In 12 nitride alloys, the standard deviation between two or three quasi-random arrangements was 0 to 8% in e33, 1 to 12% in d33f and 0 to 5% in ε33."], "phases": {"wurtzite": {"static_permittivity_33": {"r²SCAN+rVV10": 11.23, "r²SCAN": 11.35, "PBEsol": 12.01, "LDA": 11.52, "HSE06": 11.03}, "static_permittivity_11": {"r²SCAN+rVV10": 9.94, "r²SCAN": 10.01, "PBEsol": 10.57, "LDA": 10.17, "HSE06": 9.67}, "optical_permittivity_33": {"r²SCAN+rVV10": 5.69, "r²SCAN": 5.68, "PBEsol": 6.23, "LDA": 6.05, "HSE06": 5.31}, "optical_permittivity_11": {"r²SCAN+rVV10": 5.48, "r²SCAN": 5.47, "PBEsol": 5.97, "LDA": 5.8, "HSE06": 5.14}, "e33_C_per_m2": {"r²SCAN+rVV10": 0.86, "r²SCAN": 0.79, "PBEsol": 0.83, "LDA": 0.91, "HSE06": 0.8}, "e31_C_per_m2": {"r²SCAN+rVV10": -0.45, "r²SCAN": -0.41, "PBEsol": -0.44, "LDA": -0.48, "HSE06": -0.42}, "e15_C_per_m2": {"r²SCAN+rVV10": -0.29, "r²SCAN": -0.26, "PBEsol": -0.28, "LDA": -0.31, "HSE06": -0.27}, "d33_pm_per_V": {"r²SCAN+rVV10": 3.2, "r²SCAN": 3.0, "PBEsol": 3.3, "LDA": 3.4, "HSE06": 3.0}, "d31_pm_per_V": {"r²SCAN+rVV10": -1.6, "r²SCAN": -1.5, "PBEsol": -1.7, "LDA": -1.7, "HSE06": -1.5}, "d15_pm_per_V": {"r²SCAN+rVV10": -3.2, "r²SCAN": -2.9, "PBEsol": -3.3, "LDA": -3.4, "HSE06": -2.9}, "d33f_pm_per_V": {"r²SCAN+rVV10": 2.38, "r²SCAN": 2.18, "PBEsol": 2.42, "LDA": 2.48, "HSE06": 2.23}, "e31f_C_per_m2": {"r²SCAN+rVV10": -0.68, "r²SCAN": -0.62, "PBEsol": -0.66, "LDA": -0.73, "HSE06": -0.63}, "thickness_coupling_kt2_percent": {"r²SCAN+rVV10": 2.0, "r²SCAN": 1.7, "PBEsol": 1.8, "LDA": 2.2, "HSE06": 1.8}, "C33_GPa": {"r²SCAN+rVV10": 364, "r²SCAN": 360, "PBEsol": 343, "LDA": 367, "HSE06": 361}, "C11_GPa": {"r²SCAN+rVV10": 342, "r²SCAN": 340, "PBEsol": 322, "LDA": 343, "HSE06": 345}, "C12_GPa": {"r²SCAN+rVV10": 133, "r²SCAN": 128, "PBEsol": 125, "LDA": 135, "HSE06": 130}, "C13_GPa": {"r²SCAN+rVV10": 98, "r²SCAN": 94, "PBEsol": 93, "LDA": 100, "HSE06": 96}, "C44_GPa": {"r²SCAN+rVV10": 91, "r²SCAN": 92, "PBEsol": 85, "LDA": 90, "HSE06": 94}, "sound_speed_along_c_km_per_s": {"r²SCAN+rVV10": 7.84, "r²SCAN": 7.81, "PBEsol": 7.63, "LDA": 7.79, "HSE06": 7.83}, "gap_eV": {"r²SCAN+rVV10": 1.79, "r²SCAN": 1.82, "PBEsol": 1.5, "LDA": 1.44, "HSE06": 2.72}, "lattice_constants_A": {"r²SCAN+rVV10": [3.195, 5.184], "r²SCAN": [3.202, 5.196], "PBEsol": [3.201, 5.196], "LDA": [3.171, 5.15], "HSE06": [3.203, 5.189]}, "what_explains_them_in_r²SCAN+rVV10": {"c_over_a": 1.623, "mean_u": 0.3778, "least_and_most_buckling_of_a_column_A": [0.55, 0.67], "volume_per_cation_site_A3": 22.91, "density_g_per_cm3": 6.035, "by_element": {"Ga": {"coordination": 3.9, "bond_A": 1.944, "bader_charge_e": 1.66, "born_charge_11_33_e": [2.66, 2.78], "shift_against_N_pm_per_MV_per_cm": 0.25, "shift_against_N_pm_per_percent_of_strain": 0.83}, "Mg": {"coordination": 3.9, "bond_A": 2.037, "bader_charge_e": 1.7, "born_charge_11_33_e": [1.85, 2.06], "shift_against_N_pm_per_MV_per_cm": 0.28, "shift_against_N_pm_per_percent_of_strain": 1.16}, "W": {"coordination": 4.0, "bond_A": 1.875, "bader_charge_e": 2.49, "born_charge_11_33_e": [3.35, 4.4], "shift_against_N_pm_per_MV_per_cm": 0.12, "shift_against_N_pm_per_percent_of_strain": 1.82}, "N": {"coordination": 3.9, "bond_A": 1.948, "bader_charge_e": -1.68, "born_charge_11_33_e": [-2.62, -2.77]}}, "effective_polar_frequency_11_33_per_cm": [539, 510], "ions'_part_of_the_permittivity_33": {"linear": 5.54, "between fields of ±1 MV/cm": 5.54}, "with_the_ions_clamped": {"e33_C_per_m2": -0.83, "C33_GPa": 449}, "ions'_part_of_e33_C_per_m2": {"linear": 1.69, "between strains of ±0.5%": 1.69}}}}, "changes": {"from": "GaN, stress-free", "the wurtzite phase's static permittivity along c": {"r²SCAN+rVV10": 0.69, "r²SCAN": 0.72, "PBEsol": 0.82, "LDA": 0.82, "HSE06": 0.75, "methods_agree_on_the_sign": "yes"}, "the wurtzite phase's e33, in C/m²": {"r²SCAN+rVV10": 0.07, "r²SCAN": 0.06, "PBEsol": 0.08, "LDA": 0.1, "HSE06": 0.03, "methods_agree_on_the_sign": "yes"}, "the wurtzite phase's d33 with its plane clamped, in pm/V": {"r²SCAN+rVV10": 0.42, "r²SCAN": 0.36, "PBEsol": 0.46, "LDA": 0.5, "HSE06": 0.31, "methods_agree_on_the_sign": "yes"}, "the wurtzite phase's thickness coupling kt², in %": {"r²SCAN+rVV10": 0.4, "r²SCAN": 0.3, "PBEsol": 0.3, "LDA": 0.5, "HSE06": 0.2, "methods_agree_on_the_sign": "yes"}, "the wurtzite phase's C33, in GPa": {"r²SCAN+rVV10": -40, "r²SCAN": -39, "PBEsol": -39, "LDA": -42, "HSE06": -40, "methods_agree_on_the_sign": "yes"}}, "r²SCAN+rVV10_structure_of_the_wurtzite_phase": {"cell_A": [[9.584, 0.0, 0.0], [0.0, 11.067, 0.0], [0.0, 0.0, 10.369]], "fractional_positions": {"Ga": "0.9999 0.9998 0.0012; 0.1655 0.2495 0.0025; 0.0009 0.1656 0.2512; 0.1643 0.4162 0.2526; 0.0000 0.9980 0.4982; 0.1659 0.2511 0.4972; 0.0003 0.1645 0.7495; 0.1600 0.4135 0.7527; 0.9999 0.5017 0.0022; 0.1651 0.7508 0.0021; 0.9991 0.6684 0.2503; 0.1650 0.9156 0.2513; 0.9998 0.5001 0.4970; 0.1663 0.7518 0.4962; 0.0005 0.6678 0.7505; 0.1671 0.9170 0.7502; 0.3328 0.9980 0.0023; 0.5000 0.2416 0.0042; 0.3310 0.1665 0.2515; 0.5016 0.4156 0.2500; 0.5001 0.2490 0.4875; 0.3251 0.1607 0.7526; 0.3259 0.5045 0.0053; 0.4991 0.7516 0.0032; 0.3340 0.6711 0.2520; 0.4999 0.9156 0.2512; 0.5007 0.7517 0.4973; 0.3327 0.6754 0.7522; 0.4985 0.9190 0.7509; 0.6674 0.9978 0.0017; 0.8346 0.2491 0.0024; 0.6680 0.1649 0.2499; 0.8331 0.4153 0.2495; 0.6668 0.9971 0.4976; 0.8342 0.2490 0.4979; 0.6738 0.1616 0.7519; 0.8406 0.4134 0.7521; 0.6749 0.5037 0.0046; 0.8358 0.7519 0.0027; 0.8349 0.9161 0.2502; 0.6685 0.5010 0.4887; 0.8330 0.7498 0.4986; 0.6672 0.6757 0.7517; 0.8345 0.9170 0.7499", "Mg": "0.3329 0.9988 0.4967; 0.3320 0.5015 0.4906; 0.6662 0.6684 0.2500", "W": "0.5003 0.4158 0.7486", "N": "0.0003 0.0017 0.1877; 0.1656 0.2507 0.1883; 0.9992 0.1653 0.4395; 0.1580 0.4140 0.4376; 0.0001 0.9997 0.6885; 0.1662 0.2504 0.6888; 0.0000 0.1670 0.9377; 0.1663 0.4167 0.9393; 0.9990 0.5001 0.1885; 0.1659 0.7490 0.1878; 0.9988 0.6655 0.4392; 0.1579 0.9141 0.4357; 0.0000 0.5006 0.6882; 0.1662 0.7495 0.6879; 0.0003 0.6661 0.9377; 0.1658 0.9163 0.9392; 0.3319 0.0012 0.1897; 0.4997 0.2484 0.1883; 0.3325 0.1742 0.4371; 0.5079 0.4138 0.4382; 0.3330 0.9999 0.6950; 0.4999 0.2540 0.6925; 0.3326 0.1673 0.9397; 0.4995 0.4156 0.9302; 0.3335 0.4995 0.1902; 0.4930 0.7538 0.1852; 0.3333 0.6748 0.4377; 0.5082 0.9143 0.4361; 0.3395 0.4968 0.6997; 0.4996 0.7513 0.6899; 0.3327 0.6666 0.9381; 0.5007 0.9174 0.9390; 0.6675 0.0003 0.1881; 0.8345 0.2485 0.1894; 0.6681 0.1652 0.4394; 0.8336 0.4154 0.4396; 0.6668 0.0000 0.6882; 0.8334 0.2500 0.6881; 0.6673 0.1667 0.9384; 0.8344 0.4159 0.9379; 0.6666 0.4921 0.1857; 0.8404 0.7541 0.1863; 0.6676 0.6656 0.4488; 0.8336 0.9163 0.4390; 0.6625 0.4971 0.6947; 0.8346 0.7502 0.6894; 0.6670 0.6668 0.9386; 0.8336 0.9175 0.9373"}}, "run_times": ["one phase's search with PET-MAD, and its r²SCAN+rVV10 relaxations in our DFT code, 2 runs (96 atoms): 99 to 149 s each on 8 vCPUs (Intel Xeon).", "r²SCAN+rVV10 relaxations and responses to fields and strains, for 1 phase, in our DFT code (96 atoms): 3,464 s on 16 vCPUs (Intel Xeon).", "the phases relaxed again in r²SCAN, in our DFT code, with steps from PET-MAD (96 atoms): 74 s on 8 vCPUs (AMD EPYC).", "r²SCAN relaxations and responses to fields and strains, for 1 phase, in our DFT code (96 atoms): 2,561 s on 16 vCPUs (Intel Xeon).", "the phases relaxed again in PBEsol, in our DFT code, with steps from PET-MAD (96 atoms): 117 s on 8 vCPUs (Intel Xeon).", "PBEsol relaxations and responses to fields and strains, for 1 phase, in our DFT code (96 atoms): 1,483 s on 16 vCPUs (AMD EPYC).", "the phases relaxed again in LDA, in our DFT code, with steps from PET-MAD (96 atoms): 50 s on 8 vCPUs (Intel Xeon).", "LDA relaxations and responses to fields and strains, for 1 phase, in our DFT code (96 atoms): 2,408 s on 16 vCPUs (Intel Xeon).", "HSE06 relaxations and responses to fields and strains, for 1 phase, in our DFT code (96 atoms): 7,624 s on 16 vCPUs (Intel Xeon)."]}